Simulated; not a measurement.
{"formula": "Ca2YNbO6", "space_group": "P2_1/c", "property": "orbital make-up of the electronic states", "method": {"name": "r²SCAN, with Löwdin's projections of the states", "program": "our DFT code", "known_error": "In our tests on 61 crystals, our DFT code and VASP agreed within 0.05 eV on a centre and 1 point on a share nine times in ten, but another choice of orbitals often changes a share by 10 to 60% of itself, and typically moves a centre by 0.1 eV, or by 0.3 for an early metal's d and 0.7 for a metal's p."}, "notes": ["Our DFT code projects the states on free atoms' orbitals, made orthogonal by Löwdin's method, and our own script averages over energy, so counts and shares are approximate.", "A shell's centre is the mean energy of the middle 80% of its filled states, over all its element's atoms, and its marks are the means around their 10% and 90% points. Its count includes its share of the bonds, so a formally empty shell has one too.", "What a shell has below the lowest energy that is counted, as in the 2s bands of N, O and F, is left out, so its count can be short.", "Energies are from the valence-band top, and states are counted down to −12 eV. A shell may have gaps between its marks, so its centre is a mean and needn't be a level. Weight in a distant band can pull a mark far out, and the centre too.", "The shares of the highest filled and the lowest empty state are means over any states that are degenerate with them. Those within 0.3 eV can differ, since a flatter band nearby can outweigh that state.", "The rest of the states lies in shells that aren't named, such as most elements' outer s, or in no orbital, as between the atoms. Most metals' empty p shells aren't projected on, so their neighbours' counts and shares take in part of that weight.", "The empty d shell of Ca is projected on for the shares, and not for the counts.", "The d shells of Ca and Y are wide enough to take in part of the neighbours' states, so their weight in the filled states can be too high.", "The remaining notes are on the crystal's structure and ground state.", "In a wide-gap oxide of Ti, V, Nb, Ta, Mo or W, the gap in r²SCAN is typically 0 to 15% below the measured edge of absorption, by our tests."], "values": {"filled_shells": {"Y 4d": {"electrons_per_atom": 1.2, "centre_eV": -2.21, "lower_mark_eV": -3.6, "upper_mark_eV": -0.7}, "Nb 4d": {"electrons_per_atom": 2.5, "centre_eV": -3.18, "lower_mark_eV": -3.7, "upper_mark_eV": -2.2}, "O 2p": {"electrons_per_atom": 5.1, "centre_eV": -1.55, "lower_mark_eV": -3.4, "upper_mark_eV": -0.3}}, "shares_within_0.3_eV_of_the_valence_band_top_percent": {"O 2p": 95, "Ca 3d": 2, "Y 4d": 1, "the rest": 2}, "shares_within_0.3_eV_of_the_conduction_band_bottom_percent": {"Nb 4d": 65, "Y 4d": 15, "O 2p": 12, "Ca 3d": 4, "the rest": 3}, "shares_of_the_highest_filled_state_percent": {"O 2p": 96, "Ca 3d": 2, "the rest": 2}, "shares_of_the_lowest_empty_state_percent": {"Nb 4d": 65, "Y 4d": 20, "O 2p": 9, "Ca 3d": 3, "the rest": 3}}, "structure": {"cell": {"a": 5.582, "b": 5.817, "c": 9.787, "beta": 124.66}, "sites": [["Ca", "4e", 0.2618, 0.0546, 0.7465], ["Y", "2a", 0, 0, 0], ["Nb", "2d", 0.5, 0, 0.5], ["O", "4e", 0.1531, 0.0489, 0.2666], ["O", "4e", 0.2655, 0.6835, 0.0548], ["O", "4e", 0.3877, 0.2148, 0.0663]], "relaxed_in": "r²SCAN", "starting_structure": "a calculated one from the Materials Project"}, "ground_state": {"method": "r²SCAN", "program": "our DFT code", "energy_above_hull_meV_per_atom": 10, "magnetic_order": "none"}, "notes_on_the_results": {"notes": ["The remaining notes are on the crystal's structure and ground state.", "An estimate puts this formula's other structure higher. It rests on a stored DFT result in VASP's r²SCAN, shifted by a fit to the scale of our DFT code's r²SCAN. Only the shift depends on a structure that a learned potential relaxed."]}, "run_times": {"this_property": ["Our DFT code, r²SCAN single point with density of states, 2 runs (20 atoms, 75 k-points, 700-point k-mesh for the density of states): 35 to 36 s each on 16 vCPUs (AMD EPYC).", "Of these, the runs added for the analysis of the shells (methods run: r²SCAN) used 9.3 vCPU-minutes.", "Of these, the runs added for the analysis of the band edges (methods run: r²SCAN) used 9.6 vCPU-minutes.", "A calculation may also rest on runs that weren't added for it."]}}